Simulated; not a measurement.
{"formula": "Np2Rh3Ir3", "space_group": "Pmmm", "property": "Bader charges", "method": {"name": "r²SCAN, with Bader's analysis of the density", "program": "our DFT code", "known_error": "In our tests on over 100 crystals, our DFT code's and VASP's mean charges of an element differed by 0.01 e in the median, and by about 0.3 e at most, in perchlorates, where our DFT code's match a calculation with all the electrons."}, "notes": ["Sites are numbered by element in the order of the structure's list, and are given only where an element's atoms differ by 0.05 e or more.", "A Bader charge is not an oxidation state: in a salt it's usually smaller, and in an alloy it also counts how the atoms share the space.", "Our own script averages the atoms' charges, and gives any maximum of the density on a bond between two like atoms of a non-metal or metalloid to those atoms.", "Electrons between the atoms, as in an electride, count as an atom's unless the density has a maximum there.", "The values leave out spin–orbit coupling.", "The remaining notes are on the crystal's structure and ground state.", "A partly filled 5f shell has several states in r²SCAN, and a calculation can end in one that is up to 0.1 eV per atom above the lowest, with another gap and another ranking of the magnetic orders. In our tests, r²SCAN's volumes for metals with moments on uranium, plutonium or americium ran from 6% too small to 15% too large.", "The ground state's moments on neptunium are the spins alone, without the orbital moments that spin–orbit coupling brings. The real moments on neptunium, and their order, may be quite different, and in many such metals they vanish.", "DFT can miss strong correlation in the 5f bands of neptunium, so the real states at the Fermi level may be quite different.", "r²SCAN can give a metal moments that are too large, or that the real one lacks, and can choose the wrong order."], "caution": "The crystal's structure or ground state is in some doubt; see the notes after the results.", "values": {"mean_charges_e": {"Np": 1.46, "Rh": -0.34, "Ir": -0.64}, "charges_of_unlike_sites_e": {"Rh1": -0.38, "Rh2": -0.32, "Ir1": -0.72, "Ir2": -0.6, "Ir3": -0.6}, "mean_basin_volumes_Å3": {"Np": 16.0, "Rh": 15.4, "Ir": 17.6}}, "structure": {"cell": {"a": 4.041, "b": 4.027, "c": 8.052}, "sites": [["Np", "2q", 0, 0, 0.2485], ["Rh", "1e", 0, 0.5, 0], ["Rh", "2t", 0.5, 0.5, 0.2509], ["Ir", "1b", 0.5, 0, 0], ["Ir", "1d", 0.5, 0, 0.5], ["Ir", "1g", 0, 0.5, 0.5]], "relaxed_in": "r²SCAN", "starting_structure": "a calculated one from the Alexandria database"}, "ground_state": {"method": "r²SCAN", "program": "our DFT code", "energy_above_hull_meV_per_atom": 10, "magnetic_order": "antiferromagnetic"}, "notes_on_the_results": {"notes": ["The remaining notes are on the crystal's structure and ground state.", "Spin–orbit coupling takes the ground state's density of states at the Fermi level from 0.92 to 1.40 per eV per atom. So large a change may come from a sharp peak, and is then unreliable."]}, "run_times": {"this_property": ["Our DFT code, r²SCAN single point with Bader charges (8 atoms, 648 k-points, spin-polarised): 2.6 min on 16 vCPUs (Intel Xeon)."]}}